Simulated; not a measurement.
{"formula": "Ag3InS3", "space_group": "P2_1/c", "property": "electric field gradients and quadrupole couplings", "method": {"name": "r²SCAN", "program": "dft", "known_error": "In our tests on 74 crystals, 83 quadrupole couplings of various elements lay typically 10% from the measured ones, and within 25% four times in five, though small ones can be far off."}, "notes": ["The gradients are for atoms at rest. Vzz is the tensor's principal value of largest size. A coupling is the size of eQVzz/h, for the isotope's tabulated quadrupole moment Q (Stone, IAEA, INDC(NDS)-0833, 2021). A site's number counts its element's sites in the structure's order.", "Spin–orbit coupling is left out, which can move the gradients at and beside In. In our tests it moved some heavy elements' by next to nothing, and Bi's in Bi₂Se₃ by over half.", "The remaining notes are on the crystal's structure and ground state.", "r²SCAN puts Cu's and Ag's filled d levels too high, so such a compound's gap is typically 0.6 to 1.1 eV too narrow, and can close."], "caution": "The crystal's structure or ground state is in some doubt; see the notes after the results.", "structure": {"cell": {"a": 6.434, "b": 6.549, "c": 14.557, "beta": 88.84}, "sites": [["Ag", "4e", 0.0434, 0.0937, 0.3021], ["Ag", "4e", 0.3464, 0.7027, 0.6977], ["Ag", "4e", 0.3131, 0.0701, 0.5855], ["In", "4e", 0.1697, 0.6076, 0.4214], ["S", "4e", 0.2225, 0.0443, 0.0772], ["S", "4e", 0.2788, 0.5382, 0.9187], ["S", "4e", 0.2758, 0.0583, 0.7738]], "relaxed_in": "r²SCAN", "starting_structure": "a calculated one from the Alexandria database"}, "values": {"sites": {"Ag1": {"Vzz_1e21_V_per_m2": 12.3, "asymmetry": 0.78}, "Ag2": {"Vzz_1e21_V_per_m2": 11.3, "asymmetry": 0.38}, "Ag3": {"Vzz_1e21_V_per_m2": 5.39, "asymmetry": 0.37}, "In": {"Vzz_1e21_V_per_m2": 10.7, "asymmetry": 0.46, "Vzz_axis": "at 84° to its shortest bond (to S)", "isotope": "115In", "quadrupole_coupling_size_MHz": 200, "highest_NQR_line_MHz": 32.7}, "S1": {"Vzz_1e21_V_per_m2": -5.22, "asymmetry": 0.49, "isotope": "33S", "quadrupole_coupling_size_MHz": 8.76, "highest_NQR_line_MHz": 4.55}, "S2": {"Vzz_1e21_V_per_m2": -6.19, "asymmetry": 0.72, "isotope": "33S", "quadrupole_coupling_size_MHz": 10.4, "highest_NQR_line_MHz": 5.62}, "S3": {"Vzz_1e21_V_per_m2": -5.66, "asymmetry": 0.8, "isotope": "33S", "quadrupole_coupling_size_MHz": 9.5, "highest_NQR_line_MHz": 5.23}}}, "ground_state": {"method": "r²SCAN", "program": "dft", "energy_above_hull_meV_per_atom": 50, "magnetic_order": "none"}, "notes_on_the_results": {"notes": ["By Löwdin's projections, In's p orbital along the axis of Vzz holds 0.49 electrons, and the two across it 0.54 each on average. These counts move charge from anions to cations, so they compare only between sites with like neighbours, and to about 0.03 electron. In our tests an imbalance of under 0.2 electron followed the gradient poorly.", "The remaining notes are on the crystal's structure and ground state.", "The crystal's relaxation moved far from the starting structure."]}, "run_times": {"this_property": ["r²SCAN single point with electric field gradients (28 atoms, 64 k-points): 20 s on 16 vCPUs (Intel Xeon).", "r²SCAN single point (28 atoms, 64 k-points): 48 s on 16 vCPUs (Intel Xeon).", "Together these used 18 vCPU-minutes."]}}